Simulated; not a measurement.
{"step": "MoO(OH)Cl2* + H* → MoOCl2* + H2O*", "face": "Mo(110)", "about": "Part of a network of reactions for the thermal atomic layer deposition of Mo on itself. The slab was cut from the crystal at rev-vdW-DF2's lattice (a = 3.149 Å), and is 6.7 Å thick, with its lowest 50% of atoms held. In rev-vdW-DF2's tests of this slab with Cl, CO and an adatom, a finer k-mesh than the energies' moved an energy of adsorption by up to 0.03 eV (1.5%), a wider cell (where the site was the same) by 0.02 eV (0.8%), and more held layers by 0.02 eV (0.9%), where the percentages are of those energies' mean size. ", "method": "Plane-wave PAW DFT in our DFT code. rev-vdW-DF2 made the structures and vibrations, from starts that learned potentials proposed, and r²SCAN+rVV10, optB88-vdW and RPBE are single points on those structures. optB88-vdW is close kin to rev-vdW-DF2, so their agreement shows little, and RPBE has no dispersion, so it binds large fragments too weakly. A star marks what is adsorbed. Each fragment is alone in its cell on a clean face, where a film that grows is crowded and rough. Energies are electronic, with no zero-point energy unless they say so. The slab is Mo64, with its lowest 32 atoms held, in a cell of 1.12 nm² by 22.5 Å, with a dipole correction. Its k-mesh is 2×2 shifted for structures and 3×3 for energies, which are extrapolated from a Gaussian smearing of 0.2 eV. Each energy had a search for lower electronic states. rev-vdW-DF2's also tested for a magnet, and the other methods have spin only where it found one. Wavenumbers are with the slab held still, so by the reduced mass the stretch of a bond to one of its atoms is too low, by up to about half where that atom is much the lighter. Reactants and products are each at their lowest found, and apart, from runs that aren't among those timed here. Atoms count as bonded within 1.22 times the sum of their covalent radii plus 0.1 Å, and hollows of different stacking aren't told apart.", "search": "The learned potential PET-MAD began 36 scans and 80 guesses with the bonds half made, and refined the lowest. Another learned potential climbed from 32 copies of the lowest tops. DFT tried 3 of the lowest paths, and a lower one may exist. Moves between sites and conformers are taken to be faster than the step. One calculator jumped between all these structures, which is the likely cause of any warning on its trajectory's energy.", "known_errors": ["Against 15 barriers of small molecules on Ru, Rh, Ir and NiAl, derived from measurements (three are those of functionals that match molecular beams, one of them RPBE), the mean absolute error was 0.41 eV (46% of the mean size) in rev-vdW-DF2, 0.50 (55%) in r²SCAN+rVV10, 0.35 (39%) in optB88-vdW and 0.16 (18%) in RPBE. On average rev-vdW-DF2 put the 7 from the gas 0.56 eV (77%) too low, the 5 splittings on the surface 0.29 eV (31%) too low and the 3 recombinations 0.28 eV (22%) too high. In rev-vdW-DF2, 29 differences between them of over 0.2 eV (0.87 on average) were 58% off, and 86% had the right sign. So rev-vdW-DF2 missed our pass mark (0.2 eV and 25%, with differences under 50% off and 85% right in sign). RPBE met it. Trends between faces are barely tested. No measured case had a halogen, a precursor or a large ligand, or was on Mo or a silicide.", "In all 26 whole reactions that were checked against tabulated enthalpies (of metal halides, carbonyls and RuO₄), all four methods put the way from the gaseous precursor to the film too far uphill, by a mean 1.6 to 1.9 eV a molecule (47% to 57% of the mean size). Their spread doesn't show this error, and how it's shared among the steps is unknown.", "A random 162 steps were searched again on PET-MAD alone, about three times as hard and from another seed. In rev-vdW-DF2 its top was over 0.1 eV lower (about 14% of a typical barrier) in 24, and that much higher in 11. Only 10 of the lower ones were converged saddles that lead to the products, and those were at most 0.5 eV lower.", "As a test of the program alone, VASP made r²SCAN+rVV10 single points on the same structures for 1099 steps of smaller fragments without spin. Its barriers differed from our DFT code's by a mean 0.004 eV (0.6% of their mean size), and by at most 0.03."], "outcome": "The top is a saddle that was converged on DFT's forces, with a negative curvature along its mode. DFT relaxations from its two sides gave the structures before and after it. Those could stop at 0.05 eV/Å, so either may be a shelf and no true minimum. It's the highest point of a path of several stages, not all of which DFT followed.", "top_above_the_reactants_eV": {"rev-vdW-DF2": 1.47, "r²SCAN+rVV10": 1.61, "optB88-vdW": 1.44, "RPBE": 1.16, "range": "0.45 eV, 32% of their mean size (0.17 eV without RPBE)"}, "reaction_energy_eV": {"rev-vdW-DF2": 1.18, "r²SCAN+rVV10": 1.37, "optB88-vdW": 1.17, "RPBE": 0.72, "range": "0.65 eV, 59% of their mean size (0.20 eV without RPBE)", "signs": "agree"}, "rates": {"about": "By transition-state theory, at kT/h over the highest in free energy of the top and the two sides, with no tunnelling, diffusion or count of equivalent paths. Where two fragments meet, a constant is per site, and is to be multiplied by both coverages. The adsorbate's atoms vibrate harmonically on a rigid slab, with imaginary modes and those under 50 cm⁻¹ raised to that, which understates the entropy of what is loosely bound.", "°C": [200, 300, 400], "forward": {"rev-vdW-DF2_zero_point_change_to_the_top_eV": 0.1, "rev-vdW-DF2_prefactor_over_the_top_at_300_°C_per_s": "3.0e+13", "log10_rate_constant_per_s": {"rev-vdW-DF2": [-3.4, -0.4, 1.7], "r²SCAN+rVV10": [-4.8, -1.6, 0.7], "optB88-vdW": [-3.1, -0.1, 1.9], "RPBE": [-0.1, 2.3, 4.0], "range": [4.7, 3.9, 3.3], "range_without_RPBE": [1.7, 1.5, 1.2]}}, "backward": {"rev-vdW-DF2_zero_point_change_to_the_top_eV": 0.0, "rev-vdW-DF2_prefactor_over_the_top_at_300_°C_per_s": "5.5e+11", "log10_rate_constant_per_s": {"rev-vdW-DF2": [8.7, 9.2, 9.6], "r²SCAN+rVV10": [9.2, 9.6, 9.9], "optB88-vdW": [8.8, 9.3, 9.7], "RPBE": [7.0, 7.8, 8.4], "range": [2.2, 1.8, 1.5], "range_without_RPBE": [0.5, 0.4, 0.3]}}}, "in_rev-vdW-DF2": {"apart": {"MoO(OH)Cl2*": "Mo to 4 Mo; Cl to 3 Mo; Cl to 2 Mo; O to 2 Mo; O to 3 Mo", "H*": "H to 3 Mo", "MoOCl2*": "Mo to 4 Mo; Cl to 1 Mo (×2); O to 3 Mo", "H2O*": "O to 1 Mo"}, "along_the_path": {"before": {"eV_against_the_top_on_the_structures_mesh": -0.55, "parting_Mo1–O4_Å": 2.23, "forming_O4–H7_Å": 0.99, "bonded": "Mo to 3 Mo; Cl to 2 Mo (×2); O to 3 Mo"}, "top": {"eV_against_the_top_on_the_structures_mesh": 0.0, "parting_Mo1–O4_Å": 3.0, "forming_O4–H7_Å": 0.98, "bonded": "Mo to 4 Mo; Cl to 2 Mo; Cl to 1 Mo; O to 1 Mo; O to 3 Mo"}, "after": {"eV_against_the_top_on_the_structures_mesh": -0.5, "parting_Mo1–O4_Å": 3.9, "forming_O4–H7_Å": 0.98, "bonded": "Mo to 4 Mo; Cl to 3 Mo; Cl to 1 Mo; O to 1 Mo; O to 3 Mo"}}, "at_the_top": {"bonds_to_the_slab_Å": {"Mo1–Mo(s)": [2.34, 2.62, 3.13, 3.32], "Cl2–Mo(s)": [2.54, 2.79], "Cl3–Mo(s)": [2.54], "O4–Mo(s)": [2.4], "O6–Mo(s)": [2.11, 2.14, 2.17]}, "own_bonds_Å": {"Mo1–Cl2": 2.58, "Mo1–Cl3": 2.42, "O4–H5": 0.98, "Mo1–O6": 2.09, "O4–H7": 0.98}, "bader_charge_e": -1.54, "bader_charges_e": {"Mo1": 0.81, "Cl2": -0.6, "Cl3": -0.6, "O4": -1.17, "H5": 0.57, "O6": -1.11, "H7": 0.56}, "work_function_eV": {"clean": 4.84, "with_it": 4.22}, "d_band_centre_of_the_bonded_atoms_when_clean_eV": -0.21, "largest_move_of_a_slab_atom_Å": 0.17, "wavenumbers_cm-1": "68i 70 78 97 122 136 156 182 210 212 223 272 286 313 411 446 448 521 1499 3454 3588", "structure_Å": "Mo1 0.00 0.00 1.97; Cl2 -1.33 -2.17 2.37; Cl3 1.02 2.11 2.59; O4 -1.98 2.20 2.44; H5 -1.73 3.00 2.96; O6 1.32 -1.51 1.38; H7 -2.94 2.04 2.58; Mo(s) -0.15 -2.55 0.16; Mo(s) -1.13 0.12 -0.07; Mo(s) 0.77 2.64 0.12; Mo(s) 1.76 0.05 0.03; Mo(s) -2.87 -2.44 0.06; Mo(s) -2.03 2.68 0.10; Mo(s) 2.65 -2.54 0.06"}}, "notes": ["Past the top further bonds part, to give MoOCl* + H2O* + Cl*, so the path doesn't end at the equation's products, and any backward rate follows only from detailed balance."], "run_times": ["a search for a fragment's poses with the learned potential PET-MAD (70 atoms): 189 s on 16 vCPUs (AMD EPYC).", "a search for a step's saddles with the learned potential PET-MAD (71 atoms): 1,849 s on 16 vCPUs (AMD EPYC).", "rev-vdW-DF2 search for a saddle and its ends in our DFT code, with the learned potential PET-MAD choosing the steps (71 atoms): 2,775 s on 16 vCPUs (AMD EPYC).", "rev-vdW-DF2 relaxation of a slab in our DFT code (64 atoms): 29 s on 16 vCPUs (AMD EPYC).", "rev-vdW-DF2 single point on a slab in our DFT code, with a search for lower electronic states, 3 runs (64 to 71 atoms): 19 to 242 s each on 16 vCPUs (AMD EPYC).", "r²SCAN+rVV10 single point on a slab in our DFT code, with a search for lower electronic states, 2 runs (64 to 71 atoms): 122 to 123 s each on 16 vCPUs (AMD EPYC).", "optB88-vdW single point on a slab in our DFT code, with a search for lower electronic states, 2 runs (64 to 71 atoms): 37 to 38 s each on 16 vCPUs (AMD EPYC).", "RPBE single point on a slab in our DFT code, with a search for lower electronic states, 2 runs (64 to 71 atoms): 32 to 39 s each on 16 vCPUs (AMD EPYC).", "searches for saddles and their ends with a learned potential, and not DFT (71 atoms): 19 s on one shared H100.", "rev-vdW-DF2 force constants of an adsorbate by finite differences in our DFT code, 2 runs (71 atoms): 260 to 328 s each on 16 vCPUs (AMD EPYC)."]}